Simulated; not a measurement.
{"formula": "KZn2(BO3)Br2", "space_group": "R32", "property": "Raman spectrum", "method": {"name": "harmonic modes at Γ, from force constants, Born charges and Raman tensors by perturbation theory in r²SCAN, with Placzek's formula for a powder's areas at 532 nm and 300 K, off resonance", "program": "The DFT code, with our own scripts for the modes, their symmetries and their areas", "known_error": "In our tests on 40 insulators, half of 110 measured Raman lines were met within 1.4%, and nine in ten within 7%; the line of largest area was the one that is measured strongest in 8 of 10 crystals (whose spectra we took from memory), and no efficiency was set against a measured one."}, "notes": ["Strongest means of largest area. Widths aren't calculated, and a narrow line may stand taller.", "Only a few kinds of bond are examined in naming a mode's motion, so it may also stretch others.", "Stability away from Γ wasn't calculated.", "The remaining notes are on the crystal's structure and ground state.", "The gap in r²SCAN is typically 20 to 30% too narrow, by our tests."], "structure": {"cell": {"a": 4.967, "c": 28.367}, "sites": [["K", "3a", 0, 0, 0], ["Zn", "6c", 0, 0, 0.1917], ["B", "3b", 0, 0, 0.5], ["O", "9e", 0.7234, 0, 0.5], ["Br", "6c", 0, 0, 0.2763]], "relaxed_in": "r²SCAN", "starting_structure": "a calculated one from the Open Quantum Materials Database"}, "values": {"lines_allowed_by_symmetry": 11, "strongest_line_cm-1": 62, "strongest_line_percent_of_area": 61, "strongest_line_efficiency_1e-9_per_cm_per_sr": 67, "total_efficiency_1e-9_per_cm_per_sr": 110, "lines": [{"frequency_cm-1": 34, "symmetry": "E", "area_percent_of_strongest": null, "kinetic_energy_and_motion": "Br 38%, Zn 32%, O 16%"}, {"frequency_cm-1": 62, "symmetry": "E", "area_percent_of_strongest": 100, "kinetic_energy_and_motion": "Br 98%"}, {"frequency_cm-1": 113, "symmetry": "A1", "area_percent_of_strongest": 38, "kinetic_energy_and_motion": "Br 67%, Zn 33%"}, {"frequency_cm-1": 118, "symmetry": "E", "area_percent_of_strongest": "<1", "kinetic_energy_and_motion": "K 78%, Br 21%"}, {"frequency_cm-1": 160, "symmetry": "E", "area_percent_of_strongest": 2, "kinetic_energy_and_motion": "O 64%, Zn 33%; turns BO₃ groups"}, {"frequency_cm-1": 218, "symmetry": "E", "area_percent_of_strongest": 4, "kinetic_energy_and_motion": "Zn 74%, O 26%"}, {"frequency_cm-1": 238, "symmetry": "A1", "area_percent_of_strongest": 14, "kinetic_energy_and_motion": "Zn 66%, Br 33%"}, {"frequency_cm-1": 393, "symmetry": "E", "area_percent_of_strongest": "<1", "kinetic_energy_and_motion": "O 63%, Zn 25%; shifts BO₃ groups"}, {"frequency_cm-1": 693, "symmetry": "E", "area_percent_of_strongest": 2, "kinetic_energy_and_motion": "O 91%; bends BO₃ groups"}, {"frequency_cm-1": 970, "symmetry": "A1", "area_percent_of_strongest": 2, "kinetic_energy_and_motion": "O 100%; stretches B–O symmetrically"}, {"frequency_cm-1": 1262, "symmetry": "E", "area_percent_of_strongest": 1, "kinetic_energy_and_motion": "B 74%, O 26%; stretches B–O antisymmetrically"}], "optical_modes_by_where_symmetry_allows_them": {"Raman": "3A1", "infrared": "5A2", "Raman and infrared": "8E"}, "mean_electronic_permittivity": 2.56}, "ground_state": {"method": "r²SCAN", "program": "dft", "energy_above_hull_meV_per_atom": 0, "magnetic_order": "none"}, "notes_on_the_results": {"notes": ["Its lines under 50 cm⁻¹ aren't counted among the strongest, in the shares or in the efficiencies. They lie close to the laser's own line, and their areas go nearly as the inverse square of an unsure frequency. As calculated, and in percent of the strongest line above 50 cm⁻¹, the area is 9 at 34 cm⁻¹.", "Polar modes are given at their transverse frequencies, with only the Raman area that is scattered within about 15 cm⁻¹ of those. Their longitudinal and oblique waves scatter at other frequencies, up to 1318 cm⁻¹, and are left out of the lines, the total and the shares."]}, "run_times": {"this_property": ["r²SCAN DFPT Γ-point phonons, permittivity and Born charges with their ground state (9 atoms, 49 k-points, further k-points of its own for the field's response): 19 s on 16 vCPUs (AMD EPYC).", "r²SCAN DFPT Raman tensors and χ⁽²⁾ with their ground state (9 atoms, 4×4×4 k-mesh, further k-points of its own for the field's response): 65 s on 16 vCPUs (Intel Xeon).", "Together these used 22 vCPU-minutes."]}}